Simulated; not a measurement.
{"formula": "CaCl2", "space_group": "Pnnm", "property": "relaxed structure and ground state", "method": {"name": "r²SCAN+rVV10", "program": "dft", "in_general": "The crystal is relaxed with density functional theory in a plane-wave PAW code, using r²SCAN+rVV10, with spin. That is r²SCAN, a meta-GGA functional, with the nonlocal rVV10 term for dispersion forces. DFT starts from a learned potential's guess (PET-MAD or PET-OMat) where that lies near the starting structure, and from the starting structure too where the guess goes far. A few collinear magnetic orders are tried wherever a moment survives, and the relaxation keeps the starting symmetry unless such an order lowers it. All this is at 0 K, for perfectly ordered crystals, without zero-point energy, spin–orbit coupling or a Hubbard U."}, "values": {"volume_Å3_per_atom": 27.36, "density_g_per_cm3": 2.24, "formation_energy_eV_per_atom": -2.799, "cohesive_energy_eV_per_atom": 4.41, "band_gap_eV": 6.03, "least_direct_gap_eV": 6.03, "magnetic_order": "none"}, "structure": {"cell": {"a": 6.16, "b": 6.463, "c": 4.124}, "sites": [["Ca", "2a", 0, 0, 0], ["Cl", "4g", 0.2628, 0.3402, 0]], "relaxed_in": "r²SCAN+rVV10", "starting_structure": "a measured one from the Crystallography Open Database", "before_relaxation": {"space_group": "Pnnm", "cell": {"a": 6.24, "b": 6.43, "c": 4.2}, "sites": [["Ca", "2a", 0, 0, 0], ["Cl", "4g", 0.275, 0.325, 0]]}}, "measured": ["Measured at an unlisted temperature: a = 6.240 Å, b = 6.430 Å and c = 4.200 Å (Zeitschrift für Kristallographie 90, 374, 1935; COD 1011280). Cells that old were often given in kX units, and so may be 0.2% too short. The relaxed volume is 2.6% smaller. In the measured cell, the relaxed fractional coordinates put every atom within 0.13 Å of its measured place."], "notes_on_the_results": {"notes": ["Relaxed CaCl₂: space group Pnnm, 6 atoms in the primitive cell, 27.36 Å³ per atom, 2.24 g/cm³", "Neighbours: Ca has 6 Cl at 2.73 Å [CaCl₆ octahedron, angles 82 to 98°]. Cl has 3 Ca at 2.73 Å.", "Formation energy: −2.799 eV per atom, from fcc Ca (space group Fm-3m) and Cl₂ molecules.", "Cohesive energy: 4.41 eV per atom, from free atoms. The elements' own are Ca 2.21, Cl 1.31. The calculated values leave out spin–orbit coupling.", "Magnetism: no moments survive from a start with parallel spins.", "Band gap (r²SCAN+rVV10): 6.03 eV, direct, at Γ."]}, "run_times": {"this_calculation": ["r²SCAN+rVV10 single point, 2 runs (6 atoms): 4 s (54 k-points, spin-polarised) and 7 s (240 k-points) on 4 vCPUs (Intel Xeon).", "r²SCAN+rVV10 relaxation (6 atoms, 54 k-points, 5 steps): 6 s on 4 vCPUs (Intel Xeon).", "r²SCAN+rVV10 single point with band energies, 2 runs (6 atoms, 54 k-points): 3 s (bands at 4 k-points) and 7 s (bands at 87 k-points) on 4 vCPUs (AMD EPYC).", "Together these used 1.8 vCPU-minutes."]}}